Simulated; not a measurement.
{"layers_of": "tmeda", "formula": "C6H16N2", "series": "Only the coverage changes.", "abbreviations": {"tmeda": "tetramethylethylenediamine, C6H16N2"}, "face": "CoSi₂(111)", "about": "Part of a network of reactions for the thermal atomic layer deposition of CoSi2 on itself. The slab was cut from the crystal at rev-vdW-DF2's lattice (a = 5.349 Å), and is 10.7 Å thick, with its lowest 50% of atoms held and Si outermost. In rev-vdW-DF2 it had the lowest surface energy of 18 endings of 9 low-index faces that aren't polar, each in its smallest cell, at chemical potentials midway between those of the film's equilibria with its two neighbouring solids. In rev-vdW-DF2's tests of this slab with Cl, CO and an adatom, a finer k-mesh than the energies' moved an energy of adsorption by up to 0.02 eV (1.6%), a wider cell (where the site was the same) by 0.01 eV (1.2%), and more held layers by 0.09 eV (7.5%), where the percentages are of those energies' mean size.", "method": "Plane-wave PAW DFT in our DFT code. rev-vdW-DF2 made the structures and vibrations, from starts that learned potentials proposed, and r²SCAN+rVV10, optB88-vdW and RPBE are single points on those structures. optB88-vdW is close kin to rev-vdW-DF2, so their agreement shows little. RPBE has no dispersion, so it binds large fragments too weakly, to the slab and to each other. A star marks what is adsorbed. Energies are electronic, with no zero-point energy unless they say so. PET-MAD ran with D3 dispersion. The slab is Co36Si72, with its lowest 54 atoms held, in a cell of 1.12 nm² by 30 Å, with a dipole correction. Its k-mesh is 2×2 shifted for structures and 3×3 shifted for energies, which are extrapolated from a Gaussian smearing of 0.2 eV. Each energy had a search for lower electronic states. rev-vdW-DF2's also tested for a magnet, and the other methods have spin only where it found one. Each layer is the lowest that was found with every copy whole and touching the slab, and with no atom of the slab over about 1.8 Å from its site. It has to repeat with the cell, so an order that doesn't fit is missed. Copies may not come within bonding distance, of about 1.25 single bonds, except by metal, Si or B atoms, or as bare P. Nothing here tests a layer against breaking up, or against a compound of the film. The cell holds only a few copies, and some counts can't pack evenly in it. So where the binding jumps, and by how much, depends on the cell as well as on the ligand. ", "known_errors": ["Against 9 binding energies of H, O and small molecules on Ru, Rh and Ir, derived from measurements, the mean absolute error was 0.33 eV (29% of the mean size) in rev-vdW-DF2, 0.49 (43%) in r²SCAN+rVV10, 0.33 (29%) in optB88-vdW and 0.29 (25%) in RPBE. In rev-vdW-DF2, all of them were too strong. RPBE's error is mostly that of NH₃ and two alkanes, which it binds too weakly or not at all. In rev-vdW-DF2, 7 differences between them of over 0.2 eV (0.61 on average) were 25% off, and 100% had the right sign. So rev-vdW-DF2 missed our pass mark (0.2 eV and 25%, with differences under 50% off and 85% right in sign). Trends between faces are barely tested. No measured case had a halogen, a precursor or a large ligand, or was on Mo or a compound.", "Against the 7 densest layers seen in vacuum on Ru and Rh, the mean absolute error was 0.10 of a layer (17% of the mean size) in rev-vdW-DF2, 0.14 (23%) in r²SCAN+rVV10, 0.10 (17%) in optB88-vdW and 0.08 (14%) in RPBE. Ours end where one more molecule binds by under 30 kT, partly at assumed temperatures, and Cl's and Br's were 56% and 31% too dense in rev-vdW-DF2, though slow sticking may limit the measured ones. Against 2 measured falls of binding with coverage on Ru, the mean absolute error was 0.18 eV (41% of the mean size) in rev-vdW-DF2, 0.15 (34%) in r²SCAN+rVV10, 0.18 (40%) in optB88-vdW and 0.07 (16%) in RPBE. So rev-vdW-DF2 met our pass mark (20% in the layers, and 0.2 eV and 50% in the falls). No measured case was of a large ligand, or on Mo or a compound.", "For 42 random fragments and faces, a search twice as long from another seed differed by 0.010 eV a copy on average over 216 counts (4% of their mean change with coverage), and 0.24 at worst, where no atom of the slab had moved by over 0.8 Å. Where one had, it was 0.037 eV a copy on average over 69 counts (11% of their mean change with coverage), and 0.23 at worst.", "In 54 random cases with no spin in the narrower cells, VASP's r²SCAN+rVV10 gave the changes in a copy's mean energy with coverage within 0.011 eV of this program's on average (2.4% of their mean size), and 0.05 eV at worst."], "search": "At each count the learned potential PET-MAD began 64 to 96 relaxations, of ordered and random arrangements and of changes to the lowest. Another learned potential also ranked the lowest, with short anneals. DFT relaxed up to 4 of each count, and a lower one may exist.", "reaction": "tmeda(g) → tmeda*", "how_to_read": "A further copy's energy is the mean for those added since the row before. Structures have z from the clean slab's highest atom, and leave out H. Distances between copies leave out H.", "clean_face_in_rev-vdW-DF2": {"sides_Å": [[11.35, 0.0], [-5.67, 9.83]], "repeats_of_its_smallest_cell": 9, "work_function_eV": 5.15, "highest_atoms_Å": "Si 0.03 2.17 -1.44; Si -1.86 5.44 -1.44; Si -3.75 8.72 -1.44; Si 3.81 2.17 -1.44; Si 1.92 5.44 -1.44; Si 0.03 8.72 -1.44; Si 7.59 2.17 -1.44; Si 5.70 5.44 -1.44; Si 3.81 8.72 -1.44; Co 1.92 1.08 -0.68; Co 0.03 4.35 -0.68; Co -1.86 7.63 -0.68; Co 5.70 1.08 -0.68; Co 3.81 4.35 -0.68; Co 1.92 7.63 -0.68; Co 9.48 1.08 -0.68; Co 7.59 4.35 -0.68; Co 5.70 7.63 -0.68; Si 11.37 -0.01 0.00; Si 9.48 3.26 0.00; Si 7.59 6.54 0.00; Si 3.80 -0.01 0.00; Si 1.91 3.26 0.00; Si 0.02 6.54 0.00; Si 7.59 -0.01 0.00; Si 5.70 3.26 0.00; Si 3.80 6.54 0.00"}, "layers": [{"copies": 1, "per_nm²": 0.9, "each_further_copy_eV": {"rev-vdW-DF2": -1.64, "r²SCAN+rVV10": -1.88, "optB88-vdW": -1.7, "RPBE": 0.05, "range": "1.93 eV, 146% of their mean size (0.24 eV without RPBE)", "signs": "differ, but only by RPBE's"}, "in_rev-vdW-DF2": {"copies_by_their_bonds": {"N to 1 Si (×2)": 1}, "bonds_to_the_slab_Å": {"N–Si": "2.14 to 2.27"}, "mean_bader_charge_e": 0.0, "work_function_eV": 3.22, "largest_move_of_a_slab_atom_Å": 0.08, "structure_Å": "C 6.14 2.12 2.93; N 5.69 3.39 2.35; C 6.61 4.47 2.75; C 4.33 3.79 2.78; C 3.28 2.69 2.64; N 1.93 3.18 2.22; C 0.92 2.18 2.65; C 1.56 4.50 2.78"}}, {"copies": 2, "per_nm²": 1.8, "each_further_copy_eV": {"rev-vdW-DF2": -0.96, "r²SCAN+rVV10": -1.0, "optB88-vdW": -1.19, "RPBE": 0.18, "range": "1.37 eV, 165% of their mean size (0.23 eV without RPBE)", "signs": "differ, but only by RPBE's"}, "mean_of_all_copies_eV": {"rev-vdW-DF2": -1.3, "r²SCAN+rVV10": -1.44, "optB88-vdW": -1.44, "RPBE": 0.12}, "in_rev-vdW-DF2": {"copies_by_their_bonds": {"N to 1 Si": 2}, "bonds_to_the_slab_Å": {"N–Si": "2.14 to 2.19"}, "to_the_nearest_other_copy_Å": "3.51", "mean_bader_charge_e": -0.04, "work_function_eV": 3.13, "largest_move_of_a_slab_atom_Å": 0.13, "structure_Å": "C 3.67 6.86 4.73; N 4.32 6.56 3.46; C 4.88 5.21 3.46; C 5.35 7.53 3.13; C 4.77 8.93 2.91; N 5.73 9.91 2.31; C 5.29 11.27 2.68; C 7.12 9.72 2.79; C 0.90 9.65 5.94; N 0.96 9.43 4.50; C 0.57 10.64 3.78; C 0.16 8.28 4.12; C 0.32 7.96 2.63; N 0.00 6.56 2.23; C 1.02 5.61 2.71; C -1.34 6.14 2.69"}}, {"copies": 3, "per_nm²": 2.7, "each_further_copy_eV": {"rev-vdW-DF2": -1.17, "r²SCAN+rVV10": -1.23, "optB88-vdW": -1.38, "RPBE": 0.11, "range": "1.49 eV, 153% of their mean size (0.21 eV without RPBE)", "signs": "differ, but only by RPBE's"}, "mean_of_all_copies_eV": {"rev-vdW-DF2": -1.26, "r²SCAN+rVV10": -1.37, "optB88-vdW": -1.42, "RPBE": 0.12}, "in_rev-vdW-DF2": {"copies_by_their_bonds": {"N to 1 Si": 3}, "bonds_to_the_slab_Å": {"N–Si": "2.18"}, "to_the_nearest_other_copy_Å": "3.74", "mean_bader_charge_e": -0.05, "work_function_eV": 2.53, "largest_move_of_a_slab_atom_Å": 0.1, "structure_Å": "C 1.42 0.66 5.20; N 2.52 -0.30 5.17; C 2.62 -1.01 6.44; C 2.38 -1.25 4.06; C 2.49 -0.67 2.66; N 3.78 -0.02 2.28; C 3.88 1.37 2.76; C 4.95 -0.79 2.73; C 7.10 3.94 5.20; N 8.19 2.98 5.17; C 8.29 2.27 6.44; C 8.05 2.03 4.07; C 8.16 2.61 2.66; N 9.45 3.25 2.28; C 9.55 4.65 2.76; C 10.62 2.48 2.73; C 1.42 7.22 5.20; N 2.52 6.26 5.17; C 2.61 5.55 6.44; C 2.38 5.31 4.07; C 2.49 5.88 2.66; N 3.78 6.53 2.28; C 3.88 7.93 2.75; C 4.95 5.76 2.73"}}], "denser_layers": "With 4 copies PET-MAD's relaxations left no such layer: a copy rose out of contact with the slab (31 starts); two copies came within bonding distance (1 start). DFT didn't try that count. So the last row is where the search ended, and a real layer may saturate before or after it.", "whether_the_methods_agree_on_further_copies": {"margin_eV": 0.05, "on_each_member's_sign": {"agree": 0, "disagree": 3}, "on_each_pair's_order": {"agree": 3, "disagree": 0}}, "run_times": ["a search for a fragment's layers with the learned potential PET-MAD (228 atoms): 5,079 s on 16 vCPUs (AMD EPYC).", "anneals by molecular dynamics, and relaxations with a learned potential, and not DFT, 3 runs (132 to 180 atoms): 107 to 132 s each on one shared H100.", "relaxations with a learned potential, and not DFT, 3 runs (132 to 180 atoms): 1 to 2 s each on one shared H100.", "rev-vdW-DF2 relaxation of a slab in our DFT code, 12 runs (108 to 180 atoms): 32 to 686 s each on 16 vCPUs (AMD EPYC, Intel Xeon).", "rev-vdW-DF2 single point on a slab in our DFT code, with a search for lower electronic states, 5 runs (108 to 180 atoms): 27 to 929 s each on 16 vCPUs (AMD EPYC, Intel Xeon).", "r²SCAN+rVV10 single point on a slab in our DFT code, with a search for lower electronic states, 4 runs (108 to 180 atoms): 159 to 312 s each on 16 vCPUs (AMD EPYC, Intel Xeon).", "optB88-vdW single point on a slab in our DFT code, with a search for lower electronic states, 4 runs (108 to 180 atoms): 43 to 171 s each on 16 vCPUs (AMD EPYC, Intel Xeon).", "RPBE single point on a slab in our DFT code, with a search for lower electronic states, 4 runs (108 to 180 atoms): 38 to 568 s each on 16 vCPUs (AMD EPYC, Intel Xeon)."]}